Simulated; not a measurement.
{"series": "MoO2(acac)* (acac is acetylacetonate, C5H7O2), on the clean faces of conductors", "what_changes": "the face", "about": "These values are gathered from the members' own records, and the series may have further members that aren't given here. A pair of members is compared in the methods that have both. The methods disagree on it if two put it in opposite orders, each by more than any stated margin, and it's otherwise too close to tell if one is within that margin. Signs are counted likewise. A percentage is null where the mean size is within the margin. Agreement between methods doesn't show that they're right.", "quantities": [{"quantity": "the energy of Mo(solid) + 5 CH4(g) + 4 H2O(g) → MoO2(acac)* + 10.5 H2(g), in eV", "methods_and_checks": ["Plane-wave PAW DFT. rev-vdW-DF2 made the structures and vibrations, from starts that learned potentials proposed, and r²SCAN+rVV10, optB88-vdW and RPBE are single points on those structures. optB88-vdW is close kin to rev-vdW-DF2, so their agreement shows little, and RPBE has no dispersion, so it binds large fragments too weakly. A star marks what is adsorbed. Each fragment is alone in its cell on a clean face, where a film that grows is crowded and rough. Energies are electronic, with no zero-point energy unless they say so. Against 9 binding energies of H, O and small molecules on Ru, Rh and Ir, derived from measurements, the mean absolute error was 0.33 eV (29% of the mean size) in rev-vdW-DF2, 0.49 (43%) in r²SCAN+rVV10, 0.33 (29%) in optB88-vdW and 0.29 (25%) in RPBE. In rev-vdW-DF2, all of them were too strong. RPBE's error is mostly that of NH₃ and two alkanes, which it binds too weakly or not at all. In rev-vdW-DF2, 7 differences between them of over 0.2 eV (0.61 on average) were 25% off, and 100% had the right sign. So rev-vdW-DF2 missed our pass mark (0.2 eV and 25%, with differences under 50% off and 85% right in sign). Trends between faces are barely tested. No measured case had a halogen, a precursor or a large ligand, or was on Mo or a compound. In all 26 whole reactions that were checked against tabulated enthalpies (of metal halides, carbonyls and RuO₄), all four methods put the way from the gaseous precursor to the film too far uphill, by a mean 1.6 to 1.9 eV a molecule (47% to 57% of the mean size). Their spread doesn't show this error, and how it's shared among the steps is unknown."], "members": [{"member": "Mo(110)", "rev-vdW-DF2": 0.49, "r²SCAN+rVV10": 0.78, "optB88-vdW": 0.27, "RPBE": 4.22}, {"member": "Mo(111)", "rev-vdW-DF2": -0.26, "r²SCAN+rVV10": -0.05, "optB88-vdW": -0.55, "RPBE": 3.08}, {"member": "Mo(321)", "rev-vdW-DF2": -0.7, "r²SCAN+rVV10": -0.61, "optB88-vdW": -0.88, "RPBE": 2.85}], "agreement": {"margin": 0.05, "all methods but RPBE": {"on_each_member's_sign": {"agree": 2, "disagree": 0, "too_close_to_tell": 1}, "on_each_pair's_order": {"agree": 3, "disagree": 0}}, "all methods": {"on_each_member's_sign": {"agree": 1, "disagree": 2}, "on_each_pair's_order": {"agree": 3, "disagree": 0}}, "r²SCAN+rVV10 against rev-vdW-DF2": {"on_each_member's_sign": {"agree": 2, "disagree": 0, "too_close_to_tell": 1}, "on_each_pair's_order": {"agree": 3, "disagree": 0}, "mean_difference": 0.197, "mean_absolute_difference_as_percent_of_the_mean_size": 40.7, "mean_absolute_difference_in_changes_between_members_as_percent_of_their_mean_size": 16.8}, "optB88-vdW against rev-vdW-DF2": {"on_each_member's_sign": {"agree": 3, "disagree": 0}, "on_each_pair's_order": {"agree": 3, "disagree": 0}, "mean_difference": -0.23, "mean_absolute_difference_as_percent_of_the_mean_size": 47.6, "mean_absolute_difference_in_changes_between_members_as_percent_of_their_mean_size": 9.2}, "RPBE against rev-vdW-DF2": {"on_each_member's_sign": {"agree": 1, "disagree": 2}, "on_each_pair's_order": {"agree": 3, "disagree": 0}, "mean_difference": 3.54, "mean_absolute_difference_as_percent_of_the_mean_size": 732.4, "mean_absolute_difference_in_changes_between_members_as_percent_of_their_mean_size": 32.8}}}]}